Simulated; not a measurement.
{"formula": "LaSc(BO3)2", "space_group": "R-3", "property": "refractive index and optical absorption", "method": {"name": "r²SCAN by independent particles, moved to HSE06's gap, without excitons, local fields, phonons or spin–orbit coupling", "program": "dft", "known_error": "In our tests on 54 crystals with direct gaps over 1.2 eV, it missed the refractive index measured below the gap by 3% on average, while Abbe numbers were about a quarter too high, and absorption near the edge was often only half the measured."}, "notes": ["r²SCAN misplaces the f levels of La, so the transitions from or to them are unreliable.", "The onsets share the error of HSE06's gap. In our tests on 19 crystals other than halides to which it gave over 6 eV, HSE06 missed the measured gap, mostly an edge of absorption, by 0.65 eV on average, and was usually too narrow.", "Coordinates of k are in the reciprocal axes of the conventional cell.", "The remaining notes are on the crystal's structure and ground state.", "The gap in r²SCAN is typically 20 to 30% too narrow, by our tests."], "structure": {"cell": {"a": 4.978, "c": 16.524}, "sites": [["La", "3a", 0, 0, 0], ["Sc", "3b", 0, 0, 0.5], ["B", "6c", 0, 0, 0.2413], ["O", "18f", 0.0379, 0.4145, 0.9101]], "relaxed_in": "r²SCAN", "starting_structure": "a calculated one, made by putting other elements into a structure from the Materials Project or the Crystallography Open Database and relaxing it with the learned potential PET-OMat"}, "values": {"refractive_index_at_long_wavelengths": 1.8, "electronic_permittivity": 3.23, "refractive_index_at_589_nm": 1.82, "refractive_index_at_589_nm_by_polarisation": {"across c": 1.84, "along c": 1.78}, "birefringence_at_long_wavelengths": 0.061, "birefringence_at_589_nm": 0.063, "abbe_number": 53, "onset_of_direct_absorption_at_1_per_μm_eV": 6.66, "onset_above_band_gap_eV": 0.0, "onset_of_direct_absorption_at_10_per_μm_eV": 6.81, "direct_absorption_at_589_nm_per_μm": 0, "efficiency_of_an_ideal_solar_cell_0.5_μm_thick_by_direct_absorption_percent": 0.0}, "ground_state": {"method": "r²SCAN", "program": "dft", "energy_above_hull_meV_per_atom": 16, "magnetic_order": "none"}, "notes_on_the_results": {"notes": ["Every transition is moved up by 1.34 eV, which makes the least direct gap 6.66 eV, as in HSE06. That is also its band gap.", "The transition across r²SCAN's least direct gap, at the zone-boundary point k = (0, 0.5, 1), is weak: its Kane energy 2|p|²/m is 0.26 eV, as a mean over polarisations (0.07 across c and 0.64 along c). The first transition at that point whose mean Kane energy is 1 eV or more lies 1.29 eV higher.", "The polarisations' onsets lie close together: their spread, from where one reaches 1 per μm to where all do, is 0.02 eV.", "Up to 14 eV, the mean ε₂, smoothed, has peaks of 4.0 at 8.2 eV, 4.0 at 9.1 eV, 4.4 at 11.5 eV and 3.5 at 12.3 eV."]}, "run_times": {"this_property": ["HSE06 single point with band energies (10 atoms, 50 k-points, bands at 2 k-points): 11 s on 16 vCPUs (AMD EPYC).", "r²SCAN single point with independent-particle optics, 2 runs (10 atoms, 196 k-points): 11 s (1 k-point for the optics, 36 empty bands) and 85 s (45 empty bands) on 4 vCPUs (AMD EPYC).", "Together these used 9.3 vCPU-minutes."]}}